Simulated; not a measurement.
{"formula": "ZnVMoO4", "space_group": "C2/c", "property": "magnetic ordering temperature, exchange couplings and magnons", "method": {"name": "r²SCAN linear response, with a classical Monte Carlo", "program": "The DFT code and UppASD 6.0.2"}, "notes": ["The spins are turned slightly, with all the electrons free to relax, and the energy is mapped on E = −Σ J e·e over pairs of unit vectors, so a positive J favours parallel spins.", "The magnons are from linear spin-wave theory without anisotropy.", "The response leaves out the U with which the crystal was relaxed.", "The Curie–Weiss temperature is much rougher than an ordering temperature, and can have the wrong sign where couplings compete.", "A coupling's neighbours are the number of such pairs that an atom of its first site has, on average.", "The remaining notes are on the crystal's structure and ground state.", "The gap in r²SCAN+U may be too narrow, but a U on Mo or W can also open a gap in a crystal that is really a metal.", "r²SCAN+U can choose the wrong magnetic order, or give one to a crystal that really has none.", "With a U, an order of the d orbitals can distort a crystal far more than it really does."], "caution": "Some of these results are doubtful; see the notes after them.", "structure": {"cell": {"a": 8.543, "b": 8.617, "c": 6.031, "beta": 134.48}, "sites": [["Zn", "4e", 0, 0.3756, 0.25], ["V", "4c", 0.25, 0.25, 0], ["Mo", "4a", 0, 0, 0], ["O", "8f", 0.0071, 0.2463, 0.9855], ["O", "8f", 0.2447, 0.0164, 0.9933]], "relaxed_in": "r²SCAN+U (U = 1 eV on V and 2.7 eV on Mo)", "starting_structure": "a calculated one from the Alexandria database"}, "values": {"neel_temperature_K": 329, "mean_field_temperature_K": 857, "curie_weiss_temperature_K": -745, "model_keeps_the_order": true, "magnon_bandwidth_meV": 239, "fastest_magnon_speed_km_per_s": 59, "slowest_magnon_speed_km_per_s": 18, "mean_spins_with_what_they_induce_μB": {"V": 1.94, "Mo": 2.51}, "chief_couplings": [{"pair": "Mo–Mo", "distance_Å": 3.02, "neighbours": 2, "spins": "opposed", "J_meV": -91.2}, {"pair": "Mo–Mo", "distance_Å": 6.03, "neighbours": 2, "spins": "parallel", "J_meV": 10.5}, {"pair": "Mo–Mo", "distance_Å": 6.07, "neighbours": 2, "spins": "parallel", "J_meV": -5.6}, {"pair": "Mo–Mo", "distance_Å": 6.07, "neighbours": 2, "spins": "parallel", "J_meV": -1.6}, {"pair": "Mo–Mo", "distance_Å": 6.09, "neighbours": 2, "spins": "parallel", "J_meV": 2.3}, {"pair": "Mo–Mo", "distance_Å": 6.09, "neighbours": 4, "spins": "parallel", "J_meV": -0.5}, {"pair": "V–Mo", "distance_Å": 3.04, "neighbours": 2, "spins": "opposed", "J_meV": -37.6}, {"pair": "V–Mo", "distance_Å": 3.04, "neighbours": 2, "spins": "parallel", "J_meV": -0.7}, {"pair": "V–V", "distance_Å": 3.05, "neighbours": 2, "spins": "opposed", "J_meV": -12.1}]}, "ground_state": {"method": "r²SCAN+U", "program": "dft", "energy_above_hull_meV_per_atom": 7, "magnetic_order": "antiferromagnetic"}, "notes_on_the_results": {"notes": ["In this calculation it is an insulator, with a gap of 0.30 eV. That is judged on a k-mesh, between whose points so narrow a gap may close.", "All of one atom's couplings add up to: V +94.9, Mo +262 meV. In such a sum each counts as positive where it favours this order. The model fades them out between 7 and 14 Å, and each sum is of the faded ones, though the chief couplings are given whole. In the model, parallel spins lie 177 meV per spin above this order, with the structure held.", "In the model this order is stable against every small turn, so no spiral, canting or other order lies lower.", "The response is on a k-mesh of 216 points, with a smearing of 0.05 eV.", "Moments on 4d and 5d elements, here Mo, often shrink when they're turned far, which this model leaves out.", "With the same couplings, quantum spins that all had one S would have mean-field and Curie–Weiss temperatures (S + 1)/S times as large as these classical ones. But the model's moments differ in size, and if the real spins do too, no such factor holds.", "The remaining notes are on the crystal's structure and ground state.", "The crystal's structure is within 0.1 Å of space group Imma.", "The crystal's relaxation began in space group Imma with 14 atoms in the primitive cell, and didn't keep that symmetry.", "A U works against bonds between atoms of Mo or W, and favours moments in their place: in our tests with r²SCAN, it removed the pairs of MoO₂'s measured structure, and took the real La₂Mo₂O₇ from 9 to 67 meV per atom above the hull. Here such atoms have moments and lie near enough to bond, so those moments, the structure and any gap may be false, and the crystal may seem more stable than it is."]}, "run_times": {"this_property": ["r²SCAN single point (14 atoms, 5×5×5 k-mesh, spin-polarised, light settings): 13 s on 16 vCPUs (AMD EPYC).", "r²SCAN single point with exchange couplings (14 atoms, 6×6×6 k-mesh, spin-polarised): 2.6 min on 16 vCPUs (Intel Xeon).", "UppASD, classical Heisenberg Monte Carlo temperature scan with the model's ground state and spin waves (4 spins and 612 couplings per cell, supercells of some thousands of spins): 2.0 min on 2 vCPUs (AMD EPYC).", "Together these used 50 vCPU-minutes."]}}